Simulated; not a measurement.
{"formula": "BaY2Si2O7F2", "space_group": "P-1", "property": "Seebeck coefficient against doping and temperature", "of": {"carriers": "electrons"}, "method": {"name": "Boltzmann equation at a constant relaxation time, on r²SCAN's bands with spin–orbit coupling", "program": "The DFT code and BoltzTraP2 26.3.1", "known_error": "In our only tests with gaps over 1 eV in r²SCAN, on three oxides and TiCoSb, whose gaps reach 2.2 eV, it fell short of all 14 measured coefficients, typically by a third. Our checks add no k-points between the lines that a note describes, so a value can occasionally be off by several times what they show, above all where many bands cross near an edge, as in a supercell."}, "notes": ["Each mass is that of one parabolic band with as many electrons and the same conductivity or Seebeck coefficient.", "While one sign of carrier conducts, the coefficient depends on how the relaxation time changes with energy, and not on its length. The second set of values has scattering in proportion to the density of states, which in doped crystals missed measurements by more, nearly always falling short, and sometimes had the wrong sign.", "The highest power factor is sought among the dopings of 10¹⁷ to 10²¹ per cm³ that give the coefficient the carriers' own sign, and leave the Fermi level within 0.5 eV of the gap.", "Doping only moves the Fermi level in the static crystal's bands, which is crude at 10²¹ per cm³. Phonon drag and polarons are left out, and whether the crystal can be so doped or so heated isn't calculated.", "The remaining notes are on the crystal's structure and ground state.", "The gap in r²SCAN is typically 20 to 30% too narrow, by our tests."], "caution": "Some of these results are doubtful; see the notes after them.", "values": {"net_doping_per_cm3": [1e+18, 1e+19, 1e+20, 1e+21], "seebeck_coefficient_microvolt_per_K": {"300 K": [-492, -298, -134, -47], "600 K": [-609, -412, -225, -88], "900 K": [-678, -480, -288, -124]}, "seebeck_coefficient_with_scattering_by_density_of_states_microvolt_per_K": {"300 K": [-412, -218, -57, 2], "600 K": [-521, -324, -138, -17], "900 K": [-590, -392, -200, -46]}, "seebeck_coefficient_by_axis_microvolt_per_K": {"best conducting": {"300 K": [-510, -317, -152, -52], "600 K": [-628, -430, -242, -92], "900 K": [-690, -492, -298, -124]}, "second": {"300 K": [-485, -291, -120, -24], "600 K": [-588, -390, -201, -71], "900 K": [-657, -459, -267, -118]}, "third": {"300 K": [-424, -226, -31, -13], "600 K": [-510, -312, -118, -102], "900 K": [-609, -412, -227, -203]}}, "conductivity_over_relaxation_time_1e18_per_ohm_m_s": {"300 K": [0.025, 0.24, 2.0, 9.2], "600 K": [0.016, 0.15, 1.4, 8.5], "900 K": [0.011, 0.11, 1.0, 7.5]}, "conductivity_over_relaxation_time_by_axis_1e18_per_ohm_m_s": {"best conducting": {"300 K": [0.042, 0.41, 3.7, 23], "600 K": [0.031, 0.3, 2.9, 20], "900 K": [0.023, 0.23, 2.2, 17]}, "second": {"300 K": [0.024, 0.23, 1.8, 4.9], "600 K": [0.013, 0.13, 1.1, 5.0], "900 K": [0.0085, 0.085, 0.78, 4.7]}, "third": {"300 K": [0.0092, 0.084, 0.39, 0.19], "600 K": [0.0029, 0.027, 0.19, 0.31], "900 K": [0.0013, 0.013, 0.11, 0.46]}}, "fermi_level_above_the_conduction_band_bottom_eV": {"300 K": [-0.08, -0.02, 0.06, 0.21], "600 K": [-0.24, -0.12, 0.0, 0.19], "900 K": [-0.43, -0.25, -0.07, 0.16]}, "conductivity_mass_in_electron_masses": {"300 K": [1.1, 1.2, 1.4, 3.0], "600 K": [1.8, 1.8, 2.0, 3.3], "900 K": [2.5, 2.6, 2.7, 3.8]}, "seebeck_mass_in_electron_masses": {"300 K": [0.99, 1.0, 1.1, 1.6], "600 K": [1.2, 1.2, 1.3, 1.6], "900 K": [1.4, 1.4, 1.4, 1.6]}, "highest_power_factor_over_relaxation_time_1e10_W_per_m_K2_s": {"300 K": 3.5, "600 K": 8.0, "900 K": 12}, "doping_at_that_power_factor_per_cm3": {"300 K": 8e+19, "600 K": 3e+20, "900 K": 5e+20}, "seebeck_coefficient_at_that_power_factor_microvolt_per_K": {"300 K": -148, "600 K": -156, "900 K": -162}, "gap_of_these_bands_eV": 5.86}, "structure": {"cell": {"a": 5.168, "b": 6.842, "c": 11.744, "alpha": 92.96, "beta": 102.14, "gamma": 111.48}, "sites": [["Ba", "2i", 0.094, 0.3803, 0.2497], ["Y", "2i", 0.1729, 0.2017, 0.624], ["Y", "2i", 0.3166, 0.1948, 0.9559], ["Si", "2i", 0.2722, 0.9321, 0.218], ["Si", "2i", 0.372, 0.7516, 0.5656], ["O", "2i", 0.0215, 0.2737, 0.7909], ["O", "2i", 0.1272, 0.8534, 0.5558], ["O", "2i", 0.1722, 0.0587, 0.1168], ["O", "2i", 0.2942, 0.554, 0.6399], ["O", "2i", 0.3171, 0.0689, 0.3476], ["O", "2i", 0.4253, 0.7027, 0.4395], ["O", "2i", 0.448, 0.1183, 0.7846], ["F", "2i", 0.2862, 0.8261, 0.9457], ["F", "2i", 0.346, 0.4817, 0.0705]], "relaxed_in": "r²SCAN", "starting_structure": "a measured one from the Crystallography Open Database"}, "ground_state": {"method": "r²SCAN", "program": "dft", "energy_above_hull_meV_per_atom": 0, "magnetic_order": "none"}, "notes_on_the_results": {"notes": ["The bands have a gap of 5.86 eV, against a gap of 5.86 eV without spin–orbit coupling.", "Within 0.3 eV of their bottom, the conduction bands have minima at Γ (one valley).", "The sums count the calculated bands' states within 1.2 eV of the band edges, with BoltzTraP2's limit on the Fermi function's argument (fd._FD_XMAX) set to 60. For the second set, our script finds the mean squared velocity at each energy in bins of 0.005 meV, on up to eight randomly shifted k-meshes.", "BoltzTraP2 interpolated the bands from 350 k-points that symmetry leaves distinct, and misses further points near the edges by about 1 meV. The crystal's lattice planes lie up to 11.4 Å apart, so each k-point near a band edge was put on a line of 12 across the zone, at right angles to those planes. As a check, the sums were repeated with lines of half as many, and with a Fourier series that is smoother from one line to the next, each time with other random shifts. That changes the given tables of Seebeck coefficients and conductivities by 4% or less, with a coefficient's size taken as at least 86 μV/K and at most 500.", "The values without an axis are for grains of all orientations side by side. In so low a symmetry the axes are the conductivity's principal ones, which are found anew at each doping and temperature. It can conduct under 5% as well along the third as it does at best, so the coefficient there is of little use."]}, "run_times": {"this_property": ["r²SCAN+SOC single point with band energies, 2 runs (28 atoms, 30 k-points): 56 s (bands at 64 k-points) and 69 s (bands at 75 k-points) on 16 vCPUs (AMD EPYC).", "r²SCAN+SOC single point with band energies, 2 runs (28 atoms, 30 k-points): 3.4 min (bands at 124 k-points) and 6.4 min (bands at 125 k-points) on 16 vCPUs (Intel Xeon).", "BoltzTraP2, band interpolation and Boltzmann transport, 3 runs (28 atoms, 18 bands): from 17 s (176 irreducible k-points) to 28 s (350 irreducible k-points) on 4 vCPUs (AMD EPYC), summing to 71 s.", "BoltzTraP2, band interpolation and search for valleys (28 atoms, 18 bands, 107 irreducible k-points): 2 s on 4 vCPUs (AMD EPYC).", "Together these used 3.2 vCPU-hours."]}}